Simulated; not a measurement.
{"formula": "Al6Ge5", "space_group": "R-3c", "property": "core-level binding energy in X-ray photoemission", "of": {"line": "Ge 3d5/2"}, "method": {"name": "HSE06 without the valence electrons' spin–orbit coupling, with a core electron taken out of one atom in a supercell of 44 atoms, and the valence electrons relaxed (ΔSCF)", "program": "dft", "known_error": "In our tests without moments, this calculation in HSE06 put 15 measured lines of elements past Ti too low by 0.4 to 2.8 eV, so only differences between one element's crystals should be set against measurements."}, "notes": ["The hole leaves the supercell charged. The DFT code adds 0.08 eV for its periodic images, with the electrons' permittivity of 26.1 to 29.7 that it gives in r²SCAN.", "Counted from the valence band's top, an energy tells as much of that top as of the atom's charge, and a spectrum that is counted from the Fermi level would lie higher.", "The sites of Ge are numbered as the structure lists them, and a value without a site is the mean over its atoms.", "The energies are the calculation's own, with no measured line to set their scale. In the supercell, the DFT code's search for a lower state of the electrons was off. Satellites, vibrations and surfaces are left out."], "structure": {"cell": {"a": 11.455, "c": 11.666}, "sites": [["Al", "36f", 0.0763, 0.2389, 0.4091], ["Ge", "12c", 0, 0, 0.1436], ["Ge", "18e", 0.35, 0, 0.25]], "relaxed_in": "r²SCAN", "starting_structure": "a calculated one from the Materials Project"}, "values": {"binding_energy_from_the_valence_band_top_eV": 28.2, "binding_energy_from_the_valence_band_top_by_site_eV": {"Ge1": 27.99, "Ge2": 28.33}, "counted_from": "the valence band's top"}, "ground_state": {"method": "r²SCAN", "program": "dft", "energy_above_hull_meV_per_atom": 47, "magnetic_order": "none"}, "notes_on_the_results": {"notes": ["The same calculation in plain r²SCAN gives a mean of 29.11 eV. Part of that difference is the core's own, and alike in all of the element's crystals.", "The remaining notes are on the crystal's structure and ground state.", "At its size, the gap in r²SCAN is typically 20 to 40% too narrow, by our tests, and can be under half the real one."]}, "run_times": {"this_property": ["HSE06 single point (22 atoms, 16 k-points): 2.4 min on 16 vCPUs (Intel Xeon).", "r²SCAN DFPT permittivity and Born charges with their ground state (22 atoms, 108 k-points, 384-point k-mesh for the field's response in a reduced basis): 8.0 min on 16 vCPUs (Intel Xeon).", "pydefect, image-charge correction: 1 s on 4 vCPUs (AMD EPYC).", "HSE06 ΔSCF core-level binding energy from a ground state and a spin-polarised core-hole run (44 atoms, 2×2×2 k-mesh): 9.2 min on 16 vCPUs (AMD EPYC).", "HSE06 ΔSCF core-level binding energy from a ground state and a spin-polarised core-hole run (44 atoms, 2×2×2 k-mesh): 6.2 min on 32 vCPUs (AMD EPYC).", "r²SCAN single point (22 atoms, 16 k-points): 5 s on 4 vCPUs (AMD EPYC).", "r²SCAN ΔSCF core-level binding energy from a ground state and a spin-polarised core-hole run, 2 runs (44 atoms, 2×2×2 k-mesh): 18 to 23 s each on 16 vCPUs (AMD EPYC).", "Together these used 8.7 vCPU-hours."]}}